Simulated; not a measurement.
{"formula": "FeRuIr2", "space_group": "I4/mmm", "property": "magnetic ground state among collinear orders", "method": {"name": "r²SCAN", "program": "dft", "known_error": "On metals of V to Ni other than oxides and halides in our tests, it told rightly whether a magnet has a net moment or is an antiferromagnet in 82 of 96, made strong magnets' net moments 14% too large on average, and gave moments to 13 of 22 that have no magnetic order. Its competing phases and elements may have used any of our builds. Put on one zero, their energies agreed within 0.13 meV per atom in nine of ten, but about one magnetic run in fifty ended in another state."}, "notes": ["The moments are spins alone, and a site's is that within a sphere whose radius is about 0.4 of its atom's shortest bond.", "The values with spin–orbit coupling rest on a further run, with no atom moved and the spins started along c. All the others leave it out.", "r²SCAN puts the magnetic metals Cr, Fe and Co too low in energy beside many of their compounds, so one that has been made can seem unstable, most of all where that element is among its competing phases.", "Plain r²SCAN's moments in the antiferromagnetic metals that we tested were about right where the measured ones are large, but 1 to 2 μB too high where those are about 2 μB or less. Plain r²SCAN also gives moments, small or large, to many metals that have no magnetic order."], "caution": "Some of these results are doubtful; see the notes after them.", "structure": {"cell": {"a": 3.776, "c": 7.615}, "sites": [["Fe", "2a", 0, 0, 0], ["Ru", "2b", 0, 0, 0.5], ["Ir", "4d", 0, 0.5, 0.25]], "relaxed_in": "r²SCAN", "starting_structure": "a calculated one from the Alexandria database"}, "values": {"magnetic_order": "antiferromagnetic", "kind_of_order_is_decided_in_this_method": true, "net_moment_μB_per_formula_unit": 0.0, "site_moments_μB": {"Fe": [3.09, -3.09], "Ru": [0.09, -0.09, 0.0], "Ir": [0.1, -0.1, 0.0]}, "with_spin_orbit": {"sizes_of_spin_moments_μB": {"Fe": 3.08}}, "without_it_on_the_same_k_points": {"sizes_of_spin_moments_μB": {"Fe": 3.09}}, "list_of_orders": [{"order": "the ground state's order (spins opposed in 1/4 of the Fe–Fe pairs at 3.78 Å and 1/4 at 4.65 Å)", "energy_meV_per_magnetic_atom": -26}, {"order": "spins opposed in half of the Fe–Fe pairs at 3.78 Å and 1/4 at 4.65 Å", "energy_meV_per_magnetic_atom": -10.2}, {"order": "spins opposed in half of the Fe–Fe pairs at 3.78 Å and half at 4.65 Å", "energy_meV_per_magnetic_atom": -6.9}, {"order": "parallel spins", "energy_meV_per_magnetic_atom": 0}, {"order": "spins opposed in all of the Fe–Fe pairs at 3.78 Å and half at 4.65 Å", "energy_meV_per_magnetic_atom": 15.2}]}, "ground_state": {"method": "r²SCAN", "program": "dft", "energy_above_hull_meV_per_atom": 71}, "notes_on_the_results": {"notes": ["By their coarse meshes of k-points, the list's energies can be several meV off.", "Spins are opposed in 1/4 of the Fe–Fe pairs at 3.78 Å and in 1/4 at 4.65 Å. The spins form (101) layers 3.4 Å apart, two up and two down.", "This is the lowest state found from nine collinear starts. The list's distances and energies, per Fe, are from rougher runs with fewer k-points, on the structure relaxed from parallel spins. With the two compared states relaxed and with the full k-points, this state lies 32 meV per Fe below parallel spins. The list leaves out further states, from +3.4 up.", "By our own fit to the orders' energies, the couplings compete. So a non-collinear order, which this search leaves out, is likely to be lower."]}}